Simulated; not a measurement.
{"material": "R-3m KSmS₂(10-14) on Cmcm BaCu₄S₃(011)", "family": "junctions of semiconductors and insulators", "design": {"substrate": "BaCu4S3", "film": "KSmS2", "fit": 1}, "method": "One abrupt interface between two stoichiometric slabs in vacuum, at 0 K, with the film strained to the substrate. Indices are on the axes of each space group's standard setting. Each crystal was relaxed beforehand in r²SCAN+rVV10 in VASP. The learned potential PET-MAD ranked its faces and endings, and with D3 chose the arrangement, and but for magnetic metals and some other magnets set the film's thinning and inner displacements and each slab's far face, which DFT holds as they are. r²SCAN+rVV10 in our DFT code (PAW, 480 eV, dipole correction) relaxed up to 6 Å on each side of the interface, and the same atoms of each slab alone, for up to three pairs of endings. The values are those of the pair with the highest work of separation less the cost of its two cuts, which is the potential's less what the bare slabs gain in DFT. Band edges are those of the unstrained bulk crystals in HSE06, plus any spin–orbit shift from r²SCAN in VASP, lined up by the atoms' potentials in each slab's middle, and followed to the interface along any field there.", "check_against_measurements": {"summary": "The valence offsets were compared with published measurements on 103 pairs, whatever face was measured, and the conduction offsets on 40, many of them derived from measured gaps. They were 0.91 and 0.93 eV off (root mean square). Half of the valence offsets were within 0.38 eV, but 19 missed by over 1 eV, and the worst by 3.9 eV. Sorted afterwards, those with a face that is said to be made neutral by a partly filled plane, or with a warning of a field, did no better than predicting no change, and those with a gap of over 6 eV were about 1.2 eV off. The work and the dipole are unchecked. About a fifth of the library was added after this comparison: most of its magnets, ordered alloys and semimetals, every crystal of over 24 atoms, and those with Pr, Nd or a noble gas.", "properties": {"valence offset": {"bar": "missed, with a mean error in a change of 0.92 eV, against a bar of 0.35 and 1.76 for predicting no change", "least_change_taken_as_resolved": "0.95 eV"}, "conduction offset": {"bar": "missed, with a mean error in a change of 0.70 eV, against a bar of 0.35 and 1.42 for predicting no change", "least_change_taken_as_resolved": "0.95 eV"}}}, "known_limit": "Where our DFT code holds a lanthanide's 4f shell in the core, it uses pslibrary's PAW files with an added f projector. That projector was set by agreement with VASP, so a repeat in VASP isn't wholly independent. Our DFT code often warns that a k-mesh, which is shifted off Γ, lacks the crystal's symmetry. For 107 bulk crystals with that warning, the HSE06 gaps were within 0.1 eV of VASP's. Its effect on the slabs is untested.", "warnings": ["The 4f electrons of Sm are held in the core, as for a trivalent atom, by pslibrary's PAW files with an added f projector that was set by agreement with VASP.", "Nothing tests how far the two crystals would react in time, or whether this interface could be grown. Other faces, endings or oxygen contents can give very different values."], "caution": "Some of these results are doubtful; see the notes after them.", "substrate": {"formula": "BaCu4S3", "space_group": "Cmcm", "lattice_lengths_A": [3.927, 14.27, 10.082], "face": "(011)", "cells_in_the_ending": 1, "outer_planes_before_relaxing": "S₂, Cu₃S at 0.7 Å, Cu at 1.1 Å, Ba₂ at 1.7 Å", "on_the_relaxed_bare_face": "each element's outermost atom lies at a depth of 0.0 Å for S, 0.1 Å for Cu and 1.5 Å for Ba", "hse06_gap_eV": 0.87, "r2scan_rvv10_gap_without_spin_orbit_coupling_eV": 0.17, "spin_orbit_coupling_included": true, "bare_ionisation_energy_eV": 4.98, "bare_electron_affinity_eV": 4.11}, "film": {"formula": "KSmS2", "space_group": "R-3m", "lattice_lengths_A": [4.114, 4.114, 21.859], "face": "(10-14)", "cells_in_the_ending": 1, "outer_planes_before_relaxing": "KSmS, S at 0.3 Å, KSmS at 3.1 Å", "on_the_relaxed_bare_face": "each element's outermost atom lies at a depth of 0.0 Å for S, 0.0 Å for K and 0.4 Å for Sm", "note": "The lattice lengths are the unstrained crystal's, and the bare levels the strained film's.", "hse06_gap_eV": 3.09, "r2scan_rvv10_gap_without_spin_orbit_coupling_eV": 2.55, "spin_orbit_coupling_included": true, "bare_ionisation_energy_eV": 5.26, "bare_electron_affinity_eV": 2.17}, "fit": "2 cells of KSmS₂(10-14) on 1 of BaCu₄S₃(011), with [1-210] along [100], in 68.6 Å² and 152 atoms; the film is strained by +0.4% and −4.5% in the plane and +0.9% along its normal", "values": {"valence_offset_eV": -1.21, "conduction_offset_eV": 1.01, "work_of_separation_J_per_m2": 0.8, "shortest_distance_across_A": 2.27, "interface_dipole_eV": -0.93, "alignment": "straddling (type I), with the lower conduction edge in BaCu₄S₃ and the higher valence edge in BaCu₄S₃"}, "standard_errors": {}, "definitions": {"valence_offset_eV": "The film's valence edge less the substrate's.", "conduction_offset_eV": "The film's conduction edge less the substrate's.", "work_of_separation_J_per_m2": "The energy to part the interface into two relaxed slabs, with the film still strained.", "shortest_distance_across_A": "The shortest distance between an atom of the substrate and one of the film.", "interface_dipole_eV": "How far joining raises the film's levels against the substrate's, from where a common vacuum level puts them."}, "search": ["the learned potential PET-MAD, with D3's dispersion, relaxed 32 placings, and has a work of separation of 0.82 J/m² for this one", "BaCu₄S₃ ends, before relaxing and in one cell of its face, in S₂, Cu₃S at 0.7 Å, Cu at 1.1 Å, Ba₂ at 1.7 Å", "KSmS₂ ends, before relaxing and in one cell of its face, in KSmS, S at 0.3 Å, KSmS at 3.1 Å", "the potential has no spin, and was given Y in place of Sm"], "other_endings": [], "bonding": "shortest distance across 2.27 Å (S–Cu, the film's atom first); contacts within 1.17 times their covalent radii and 0.7 Å of both atoms' shortest: S–Cu 2.9 per nm² at 2.27–2.30 Å, Sm–S 2.9 per nm² at 2.73–3.10 Å, K–S 4.4 per nm² at 3.03–3.20 Å, S–Ba 2.9 per nm² at 3.34–3.36 Å, K–Cu 1.5 per nm² at 3.43 Å", "structure": {"cell_A": [[3.927, 0.0, 0.0], [0.0, 17.473, 0.0], [0.0, 0.0, 57.6]], "symbols": "S S Cu Cu Cu S Cu Ba Ba Cu S Cu Cu Cu S S S S Cu Cu Cu S Cu Ba Ba Cu S Cu Cu Cu S S S S Cu Cu Cu S Cu Ba Ba Cu S Cu Cu Cu S S S S Cu Cu Cu S Cu Ba Ba Cu S Cu Cu Cu S S S S Cu Cu Cu S Cu Ba Ba Cu S Cu Cu Cu S S S S Cu Cu Cu S Cu Ba Ba Cu S Cu Cu Cu S S S K Sm S S K Sm S S K Sm S S K Sm S S K Sm S S K Sm S S K Sm S S K Sm S S K Sm S S K Sm S S K Sm S S K Sm S S K Sm S S K Sm S", "substrate_atoms": 96, "positions_from_the_learned_potential_A": [[1.96, 13.08, 6.93], [3.93, 16.68, 6.88], [1.96, 15.53, 6.96], [0.03, 6.08, 7.53], [2.01, 4.53, 8.08], [0.04, 3.87, 7.34], [3.92, 14.07, 7.05], [1.97, 1.14, 8.4], [1.99, 10.48, 8.72], [0.0, 15.84, 9.02], [0.03, 7.96, 8.6], [1.99, 6.91, 9.2], [0.06, 4.93, 9.66], [1.96, 13.91, 9.06], [0.02, 12.42, 10.12], [1.97, 15.87, 10.16], [0.01, 1.51, 10.83], [2.01, 5.19, 10.91], [3.89, 3.59, 11.63], [1.98, 12.67, 11.38], [0.01, 10.68, 11.61], [1.97, 9.51, 11.75], [1.96, 1.69, 11.96], [0.0, 7.23, 12.51], [3.93, 16.04, 12.57], [1.96, 4.11, 13.12], [1.96, 13.68, 13.36], [3.93, 12.59, 13.49], [1.96, 10.88, 13.57], [0.0, 2.18, 13.6], [1.96, 0.77, 14.12], [0.0, 4.36, 14.2], [1.96, 7.27, 15.0], [0.0, 10.86, 15.08], [1.96, 9.45, 15.6], [0.0, 0.75, 15.63], [1.96, 16.51, 15.71], [0.0, 15.41, 15.84], [0.0, 7.51, 16.07], [1.96, 13.06, 16.63], [1.96, 4.4, 16.68], [3.93, 9.94, 17.24], [0.0, 2.04, 17.48], [1.96, 0.95, 17.6], [3.93, 16.71, 17.69], [1.96, 8.01, 17.71], [0.0, 6.6, 18.24], [1.96, 10.18, 18.31], [0.0, 13.1, 19.12], [1.96, 16.68, 19.19], [3.93, 15.27, 19.72], [1.96, 6.57, 19.74], [0.0, 4.86, 19.83], [1.96, 3.77, 19.95], [1.96, 13.34, 20.19], [0.0, 1.41, 20.75], [3.93, 10.22, 20.8], [1.96, 15.77, 21.36], [1.96, 7.87, 21.59], [3.93, 6.77, 21.72], [1.96, 5.06, 21.8], [0.0, 13.84, 21.83], [1.96, 12.42, 22.36], [0.0, 16.01, 22.43], [1.96, 1.45, 23.23], [0.0, 5.04, 23.31], [1.96, 3.63, 23.83], [0.0, 12.4, 23.86], [1.96, 10.69, 23.94], [0.0, 9.6, 24.07], [0.0, 1.7, 24.31], [1.96, 7.24, 24.86], [1.96, 16.05, 24.92], [0.06, 4.13, 25.46], [3.91, 13.81, 25.75], [1.94, 12.7, 25.79], [3.78, 10.76, 25.98], [2.87, 2.11, 26.56], [3.82, 0.16, 26.76], [2.01, 4.11, 26.61], [0.04, 7.17, 27.16], [1.85, 10.92, 27.23], [0.11, 9.22, 28.0], [1.79, 0.28, 28.0], [3.78, 16.2, 28.76], [1.86, 15.37, 29.58], [2.02, 7.45, 28.2], [3.87, 12.82, 28.96], [0.05, 4.64, 29.26], [2.06, 9.94, 29.31], [1.73, 1.9, 29.87], [3.69, 1.33, 29.08], [1.16, 17.29, 30.7], [0.08, 7.83, 30.91], [2.04, 6.73, 30.31], [0.09, 10.05, 30.27], [0.18, 10.95, 50.72], [2.14, 13.46, 50.7], [2.14, 0.44, 50.34], [0.18, 15.98, 50.37], [2.14, 0.33, 47.68], [0.18, 11.56, 47.63], [0.18, 15.86, 47.61], [2.14, 13.99, 47.45], [0.18, 15.83, 44.81], [2.14, 0.87, 44.67], [2.14, 13.97, 44.67], [0.18, 12.12, 44.53], [2.14, 13.88, 41.8], [0.18, 16.39, 41.66], [0.18, 12.02, 41.66], [2.14, 1.43, 41.52], [0.18, 11.92, 38.78], [2.14, 14.43, 38.64], [2.14, 1.33, 38.64], [0.18, 16.95, 38.5], [2.15, 1.29, 35.87], [0.17, 12.5, 35.58], [0.19, 16.89, 35.65], [2.15, 15.0, 35.37], [0.2, 16.95, 32.76], [2.19, 2.01, 32.85], [2.13, 14.97, 32.57], [0.16, 13.19, 32.27], [0.18, 2.21, 50.72], [2.14, 4.72, 50.7], [2.14, 9.18, 50.34], [0.18, 7.24, 50.37], [2.14, 9.06, 47.68], [0.18, 2.82, 47.63], [0.18, 7.12, 47.61], [2.14, 5.25, 47.45], [0.18, 7.09, 44.81], [2.14, 9.61, 44.67], [2.14, 5.24, 44.67], [0.18, 3.38, 44.53], [2.14, 5.14, 41.8], [0.18, 7.65, 41.66], [0.18, 3.28, 41.66], [2.14, 10.16, 41.52], [0.18, 3.18, 38.78], [2.14, 5.7, 38.64], [2.14, 10.06, 38.64], [0.18, 8.21, 38.5], [2.13, 10.07, 35.9], [0.17, 3.8, 35.71], [0.16, 8.15, 35.79], [2.12, 6.22, 35.68], [0.13, 8.1, 33.17], [2.08, 10.56, 32.66], [2.1, 6.18, 32.93], [0.14, 4.36, 32.6]], "relaxed_positions_A": [[1.96, 13.08, 6.93], [3.93, 16.68, 6.88], [1.96, 15.53, 6.96], [0.03, 6.08, 7.53], [2.01, 4.53, 8.08], [0.04, 3.87, 7.34], [3.92, 14.07, 7.05], [1.97, 1.14, 8.4], [1.99, 10.48, 8.72], [0.0, 15.84, 9.02], [0.03, 7.96, 8.6], [1.99, 6.91, 9.2], [0.06, 4.93, 9.66], [1.96, 13.91, 9.06], [0.02, 12.42, 10.12], [1.97, 15.87, 10.16], [0.01, 1.51, 10.83], [2.01, 5.19, 10.91], [3.89, 3.59, 11.63], [1.98, 12.67, 11.38], [0.01, 10.68, 11.61], [1.97, 9.51, 11.75], [1.96, 1.69, 11.96], [0.0, 7.23, 12.51], [3.93, 16.04, 12.57], [1.96, 4.11, 13.12], [1.96, 13.68, 13.36], [3.93, 12.59, 13.49], [1.96, 10.88, 13.57], [0.0, 2.18, 13.6], [1.96, 0.77, 14.12], [0.0, 4.36, 14.2], [1.96, 7.27, 15.0], [0.0, 10.86, 15.08], [1.96, 9.45, 15.6], [0.0, 0.75, 15.63], [1.96, 16.51, 15.71], [0.0, 15.41, 15.84], [0.0, 7.51, 16.07], [1.96, 13.06, 16.63], [1.96, 4.4, 16.68], [3.93, 9.94, 17.24], [0.0, 2.04, 17.48], [1.96, 0.95, 17.6], [3.93, 16.71, 17.69], [1.96, 8.01, 17.71], [0.0, 6.6, 18.24], [1.96, 10.18, 18.31], [0.0, 13.1, 19.12], [1.96, 16.68, 19.19], [3.93, 15.27, 19.72], [1.96, 6.57, 19.74], [0.0, 4.86, 19.83], [1.96, 3.77, 19.95], [1.96, 13.34, 20.19], [0.0, 1.41, 20.75], [3.93, 10.22, 20.8], [1.96, 15.77, 21.36], [1.96, 7.87, 21.59], [3.93, 6.77, 21.72], [1.96, 5.06, 21.8], [0.0, 13.84, 21.83], [1.96, 12.42, 22.36], [0.0, 16.01, 22.43], [1.96, 1.45, 23.23], [0.0, 5.04, 23.31], [1.96, 3.63, 23.83], [0.0, 12.4, 23.86], [1.96, 10.69, 23.94], [0.0, 9.6, 24.07], [0.0, 1.7, 24.31], [1.96, 7.24, 24.86], [1.96, 16.05, 24.92], [0.06, 4.11, 25.47], [3.91, 13.83, 25.76], [1.95, 12.69, 25.73], [3.76, 10.8, 25.96], [2.87, 2.11, 26.59], [3.85, 0.18, 26.75], [2.01, 4.11, 26.6], [0.04, 7.16, 27.17], [1.83, 10.95, 27.21], [0.11, 9.23, 27.97], [1.78, 0.28, 28.05], [3.76, 16.23, 28.73], [1.84, 15.38, 29.55], [2.01, 7.44, 28.2], [3.85, 12.81, 28.95], [0.05, 4.65, 29.28], [2.06, 9.96, 29.29], [1.74, 1.91, 29.9], [3.7, 1.34, 29.11], [1.16, 17.28, 30.72], [0.08, 7.78, 30.98], [2.04, 6.74, 30.31], [0.09, 10.0, 30.24], [0.18, 11.03, 50.87], [2.15, 13.54, 50.85], [2.14, 0.52, 50.49], [0.18, 16.06, 50.52], [2.14, 0.41, 47.83], [0.18, 11.64, 47.78], [0.18, 15.94, 47.76], [2.14, 14.07, 47.6], [0.18, 15.91, 44.96], [2.14, 0.95, 44.82], [2.14, 14.05, 44.82], [0.18, 12.2, 44.68], [2.14, 13.96, 41.95], [0.18, 16.47, 41.81], [0.18, 12.1, 41.8], [2.14, 1.51, 41.67], [0.18, 12.0, 38.93], [2.14, 14.51, 38.79], [2.14, 1.41, 38.79], [0.18, 17.03, 38.65], [2.15, 1.37, 35.95], [0.18, 12.51, 35.67], [0.2, 16.92, 35.75], [2.16, 14.97, 35.45], [0.21, 16.98, 32.79], [2.18, 1.98, 32.9], [2.13, 14.94, 32.61], [0.16, 13.1, 32.27], [0.18, 2.29, 50.87], [2.15, 4.8, 50.85], [2.14, 9.26, 50.49], [0.18, 7.32, 50.52], [2.14, 9.14, 47.83], [0.18, 2.9, 47.78], [0.18, 7.2, 47.76], [2.14, 5.33, 47.6], [0.18, 7.17, 44.96], [2.14, 9.69, 44.82], [2.14, 5.32, 44.82], [0.18, 3.46, 44.68], [2.14, 5.22, 41.95], [0.18, 7.73, 41.81], [0.18, 3.36, 41.8], [2.14, 10.24, 41.67], [0.18, 3.27, 38.93], [2.14, 5.78, 38.79], [2.14, 10.14, 38.79], [0.18, 8.29, 38.65], [2.13, 10.15, 35.98], [0.17, 3.81, 35.8], [0.16, 8.18, 35.89], [2.13, 6.2, 35.79], [0.14, 8.15, 33.21], [2.09, 10.53, 32.67], [2.1, 6.16, 32.98], [0.15, 4.29, 32.62]], "largest_force_eV_per_A": 0.067}, "notes_on_the_results": {"warnings": ["In the slab of KSmS₂, the elements' potentials have shifted from the bulk's by amounts that differ by 0.60 eV, and their mean places its edges.", "The joined cell has next to no gap in r²SCAN, so the offsets depend on how the states there are filled.", "The joined cell has rearranged, moving an atom of S in BaCu₄S₃ by 1.4 Å, and another search could end elsewhere.", "The calculated cell of BaCu₄S₃ differs in shape from its measured one by over 5%, so the fit and the strains may not be the real crystal's."]}, "run_times": ["structure search with the learned potential PET-MAD and D3 (152 atoms): 245 s on 16 vCPUs (Intel Xeon).", "r²SCAN+rVV10 potentials and edges of a bulk crystal in our DFT code, 2 runs (4 to 16 atoms): 5 to 7 s each on 16 vCPUs (AMD EPYC).", "HSE06 band edges of a bulk crystal in our DFT code (16 atoms): 11 s on 16 vCPUs (AMD EPYC).", "HSE06 band edges of a bulk crystal in our DFT code (4 atoms): 26 s on 16 vCPUs (Intel Xeon).", "r²SCAN+rVV10 relaxation of a slab in our DFT code, 3 runs (56 to 152 atoms): 104 to 1,014 s each on 16 vCPUs (Intel Xeon).", "r²SCAN+rVV10 single point of a slab in our DFT code, 3 runs (56 to 152 atoms): 47 to 751 s each on 16 vCPUs (Intel Xeon)."]}